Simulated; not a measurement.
{"formula": "Zn(IO3)2·2H2O", "space_group": "P-1", "property": "orbital make-up of the electronic states", "method": {"name": "r²SCAN+rVV10, with Löwdin's projections of the states", "program": "our DFT code", "known_error": "In our tests on 61 crystals, our DFT code and VASP agreed within 0.05 eV on a centre and 1 point on a share nine times in ten, but another choice of orbitals often changes a share by 10 to 60% of itself, and typically moves a centre by 0.1 eV, or by 0.3 for an early metal's d and 0.7 for a metal's p."}, "notes": ["Our DFT code projects the states on free atoms' orbitals, made orthogonal by Löwdin's method, and our own script averages over energy, so counts and shares are approximate.", "A shell's centre is the mean energy of the middle 80% of its filled states, over all its element's atoms, and its marks are the means around their 10% and 90% points. Its count includes its share of the bonds, so a formally empty shell has one too.", "What a shell has below the lowest energy that is counted, as in the 2s bands of N, O and F, is left out, so its count can be short.", "In our tests against measurement (in arXiv:1505.05245 and arXiv:2007.11150), r²SCAN put the d states of Zn and Cd 1.6 to 3.2 eV too high.", "Energies are from the valence-band top, and states are counted down to −12 eV, or −17 for Zn 3d. A shell may have gaps between its marks, so its centre is a mean and needn't be a level. Weight in a distant band can pull a mark far out, and the centre too.", "The shares of the highest filled and the lowest empty state are means over any states that are degenerate with them. Those within 0.3 eV can differ, since a flatter band nearby can outweigh that state.", "The rest of the states lies in shells that aren't named, such as most elements' outer s, or in no orbital, as between the atoms. Most metals' empty p shells aren't projected on, so their neighbours' counts and shares take in part of that weight.", "These states are calculated without spin–orbit coupling, which would split I 5p.", "The remaining notes are on the crystal's structure and ground state.", "The gap in r²SCAN+rVV10 is typically 20 to 30% too narrow, by our tests."], "values": {"filled_shells": {"Zn 3d": {"electrons_per_atom": 9.9, "centre_eV": -3.77, "lower_mark_eV": -5.2, "upper_mark_eV": -1.7}, "H 1s": {"electrons_per_atom": 0.4, "centre_eV": -7.03, "lower_mark_eV": -7.8, "upper_mark_eV": -4.0}, "I 5p": {"electrons_per_atom": 2.2, "centre_eV": -4.98, "lower_mark_eV": -7.3, "upper_mark_eV": -2.0}, "O 2p": {"electrons_per_atom": 5.0, "centre_eV": -2.74, "lower_mark_eV": -6.6, "upper_mark_eV": -0.6}}, "shares_within_0.3_eV_of_the_valence_band_top_percent": {"O 2p": 80, "Zn 3d": 7, "I 5p": 5, "the rest": 8}, "shares_within_0.3_eV_of_the_conduction_band_bottom_percent": {"I 5p": 51, "O 2p": 28, "H 1s": 2, "the rest": 18}, "shares_of_the_highest_filled_state_percent": {"O 2p": 79, "Zn 3d": 8, "I 5p": 5, "the rest": 8}, "shares_of_the_lowest_empty_state_percent": {"I 5p": 50, "O 2p": 28, "H 1s": 2, "the rest": 19}}, "structure": {"cell": {"a": 4.785, "b": 6.584, "c": 10.859, "alpha": 99.3, "beta": 90.8, "gamma": 93.54}, "sites": [["Zn", "1a", 0, 0, 0], ["Zn", "1b", 0, 0, 0.5], ["H", "2i", 0.2342, 0.3749, 0.0192], ["H", "2i", 0.3057, 0.3483, 0.5516], ["H", "2i", 0.4628, 0.2287, 0.0455], ["H", "2i", 0.4575, 0.2042, 0.4439], ["I", "2i", 0.0987, 0.7038, 0.7284], ["I", "2i", 0.3694, 0.7767, 0.2278], ["O", "2i", 0.1476, 0.5664, 0.142], ["O", "2i", 0.2011, 0.7889, 0.3771], ["O", "2i", 0.2048, 0.9875, 0.1689], ["O", "2i", 0.2357, 0.8002, 0.8858], ["O", "2i", 0.2571, 0.9039, 0.6453], ["O", "2i", 0.2737, 0.2396, 0.4774], ["O", "2i", 0.309, 0.2415, 0.9856], ["O", "2i", 0.3571, 0.5184, 0.6825]], "relaxed_in": "r²SCAN+rVV10", "starting_structure": "a calculated one from the Materials Project"}, "ground_state": {"method": "r²SCAN+rVV10", "program": "our DFT code", "energy_above_hull_meV_per_atom": 0, "magnetic_order": "none"}, "run_times": {"this_property": ["Our DFT code, r²SCAN+rVV10 single point with density of states (30 atoms, 72 k-points, 648-point k-mesh for the density of states): 86 s on 16 vCPUs (AMD EPYC)."]}}